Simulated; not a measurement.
{"formula": "InTe", "space_group": "R-3m", "property": "spin–orbit splittings at the band edges", "method": {"name": "r²SCAN with spin–orbit coupling", "program": "dft", "known_error": "In our tests on 11 semiconductors with no atom heavier than tellurium, r²SCAN's split-off energies were typically 5% under the measured ones (in Carrier and Wei, arXiv:cond-mat/0403409), while its gaps are usually too narrow, and its spin splittings have had only one test against measurement (Sakano et al., arXiv:1205.3005)."}, "notes": ["The bands, and so the gap, were made self-consistent with spin–orbit coupling, with no atom moved.", "The crystal has an inversion, which with time reversal keeps every level twofold, so no band's spins are split.", "Coordinates of k are in the reciprocal axes of the conventional cell.", "The remaining notes are on the crystal's structure and ground state.", "Without spin–orbit coupling, a narrow gap in r²SCAN+rVV10 of a compound of Sb, Te, Hg or Tl can be too wide as well as too narrow."], "structure": {"cell": {"a": 4.317, "c": 26.71}, "sites": [["In", "6c", 0, 0, 0.052], ["Te", "6c", 0, 0, 0.2298]], "relaxed_in": "r²SCAN+rVV10", "starting_structure": "a calculated one from the Alexandria database"}, "values": {"r²SCAN_gap_without_the_coupling_eV": 0.64, "r²SCAN_gap_with_the_coupling_eV": 0.54, "valence_top_at": "zone-boundary point k = (0, 0, 1.5)", "conduction_bottom_at": "zone-boundary point k = (0.5, 0, 0.5)", "valence_spin_splitting_meV": 0, "valence_spin_splitting_coefficient_α_eV_Å": 0, "conduction_spin_splitting_meV": 0, "conduction_spin_splitting_coefficient_α_eV_Å": 0}, "measured": ["Measured on InTe (I4/mcm): band gap 0.22 eV (polycrystal, optical absorption).", "Measured on InTe (tetragonal TlSe-type, I4/mcm): band gap 0.4 eV (77 K, scanning tunnelling spectroscopy)."], "ground_state": {"method": "r²SCAN+rVV10", "program": "dft", "energy_above_hull_meV_per_atom": 0, "magnetic_order": "none"}, "notes_on_the_results": {"notes": ["Without the coupling, neither edge is a threefold level that lies clear of the other bands, so no split-off energy is given."]}, "run_times": {"this_property": ["r²SCAN single point, 2 runs (4 atoms): 5 s (81 k-points) and 7 s (338 k-points) on 4 vCPUs (AMD EPYC).", "r²SCAN single point with band energies, 2 runs (4 atoms, 196 k-points): 7 s (bands at 9 k-points) and 9 s (bands at 88 k-points) on 4 vCPUs (AMD EPYC).", "r²SCAN+SOC single point with band energies (4 atoms, 100 k-points, with a search for the band edges over many further k-points): 5 s on 16 vCPUs (AMD EPYC).", "Together these used 3.2 vCPU-minutes."]}}